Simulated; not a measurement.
{"series": "W adatoms on Au(111), under strain", "what_changes": "the biaxial strain", "about": "These values are gathered from the members' own records, and the series may have further members that aren't given here. A pair of members is compared in the methods that have both. The methods disagree on it if two put it in opposite orders, each by more than any stated margin, and it's otherwise too close to tell if one is within that margin. Signs are counted likewise. A percentage is null where the mean size is within the margin. Agreement between methods doesn't show that they're right.", "quantities": [{"quantity": "barrier for hopping, in the easiest direction, in eV", "methods_and_checks": [{"for": ["3% of biaxial compression", "1.5% of biaxial compression", "1.5% of biaxial tension", "3% of biaxial tension"], "about": "Plane-wave PAW in the DFT code. Sites and paths were searched on a learned potential that was corrected to each member's first method, and were converged in every semilocal one, while any hybrid's values are single points. A barrier for hopping is the highest saddle on the lowest route that was found from the adatom's lowest site to a copy of it, less that site's energy. On flat faces, mostly of metals, r²SCAN+rVV10's barriers have a median error of 26% against 87 measurements, which misses our mark of 20%. No strained, capped, alloyed or partly covered metal was among them."}, {"for": ["no strain"], "about": "Plane-wave PAW in the DFT code. Sites and paths were searched on a learned potential that was corrected to each member's first method, and were converged in every semilocal one, while any hybrid's values are single points. A barrier for hopping is the highest saddle on the lowest route that was found from the adatom's lowest site to a copy of it, less that site's energy. On flat faces, mostly of metals, r²SCAN+rVV10's barriers have a median error of 26% against 87 measurements, which misses our mark of 20%."}], "members": [{"member": "3% of biaxial compression", "note": "Its own record lists a doubt, and the adatom is only metastable on the surface. A rearranged structure has an adsorption energy of -5.21 eV in r²SCAN+rVV10.", "r²SCAN+rVV10": 0.064, "PBEsol": 0.093, "RPBE": 0.131}, {"member": "1.5% of biaxial compression", "note": "Its own record lists a doubt, and the adatom is only metastable on the surface.", "r²SCAN+rVV10": 0.062, "PBEsol": 0.054, "RPBE": 0.055}, {"member": "no strain", "note": "Its own record lists a doubt, and the adatom is only metastable on the surface. A rearranged structure has an adsorption energy of -4.75 eV in r²SCAN+rVV10.", "r²SCAN+rVV10": 0.06, "PBEsol": 0.047, "RPBE": 0.04}, {"member": "1.5% of biaxial tension", "note": "Its own record lists a doubt, and the adatom is only metastable on the surface. A rearranged structure has an adsorption energy of -5.17 eV in r²SCAN+rVV10.", "r²SCAN+rVV10": 0.092, "PBEsol": 0.138, "RPBE": 0.103}, {"member": "3% of biaxial tension", "note": "Its own record lists a doubt, and the adatom is only metastable on the surface. A rearranged structure has an adsorption energy of -5.16 eV in r²SCAN+rVV10.", "r²SCAN+rVV10": 0.231, "PBEsol": 0.31, "RPBE": 0.184}], "agreement": {"margin": 0.02, "all methods": {"on_each_member's_sign": {"agree": 5, "disagree": 0}, "on_each_pair's_order": {"agree": 6, "disagree": 1, "too_close_to_tell": 3}}, "PBEsol against r²SCAN+rVV10": {"on_each_member's_sign": {"agree": 5, "disagree": 0}, "on_each_pair's_order": {"agree": 7, "disagree": 0, "too_close_to_tell": 3}, "mean_difference": 0.0266, "mean_absolute_difference_as_percent_of_the_mean_size": 34.4, "mean_absolute_difference_in_changes_between_members_as_percent_of_their_mean_size": 64.0}, "RPBE against r²SCAN+rVV10": {"on_each_member's_sign": {"agree": 5, "disagree": 0}, "on_each_pair's_order": {"agree": 6, "disagree": 1, "too_close_to_tell": 3}, "mean_difference": 0.0008, "mean_absolute_difference_as_percent_of_the_mean_size": 29.9, "mean_absolute_difference_in_changes_between_members_as_percent_of_their_mean_size": 69.6}}}, {"quantity": "barrier for exchange with a surface atom, in eV", "methods_and_checks": [{"for": ["3% of biaxial compression", "1.5% of biaxial compression", "1.5% of biaxial tension", "3% of biaxial tension"], "about": "Plane-wave PAW in the DFT code. Sites and paths were searched on a learned potential that was corrected to each member's first method, and were converged in every semilocal one, while any hybrid's values are single points. In an exchange the adatom takes a surface atom's place, and that atom becomes the adatom. On flat faces, mostly of metals, r²SCAN+rVV10's barriers have a median error of 26% against 87 measurements, which misses our mark of 20%. No strained, capped, alloyed or partly covered metal was among them."}, {"for": ["no strain"], "about": "Plane-wave PAW in the DFT code. Sites and paths were searched on a learned potential that was corrected to each member's first method, and were converged in every semilocal one, while any hybrid's values are single points. In an exchange the adatom takes a surface atom's place, and that atom becomes the adatom. On flat faces, mostly of metals, r²SCAN+rVV10's barriers have a median error of 26% against 87 measurements, which misses our mark of 20%."}], "members": [{"member": "3% of biaxial compression", "note": "Its own record lists a doubt, and the adatom is only metastable on the surface. A rearranged structure has an adsorption energy of -5.21 eV in r²SCAN+rVV10.", "r²SCAN+rVV10": 0.33, "PBEsol": 0.32}, {"member": "1.5% of biaxial compression", "note": "Its own record lists a doubt, and the adatom is only metastable on the surface.", "r²SCAN+rVV10": 0.294, "PBEsol": 0.279, "RPBE": 0.064}, {"member": "no strain", "note": "Its own record lists a doubt, and the adatom is only metastable on the surface. A rearranged structure has an adsorption energy of -4.75 eV in r²SCAN+rVV10.", "r²SCAN+rVV10": 0.274, "PBEsol": 0.288, "RPBE": 0.062}, {"member": "1.5% of biaxial tension", "note": "Its own record lists a doubt, and the adatom is only metastable on the surface. A rearranged structure has an adsorption energy of -5.17 eV in r²SCAN+rVV10.", "r²SCAN+rVV10": 0.229, "PBEsol": 0.244, "RPBE": 0.078}, {"member": "3% of biaxial tension", "note": "Its own record lists a doubt, and the adatom is only metastable on the surface. A rearranged structure has an adsorption energy of -5.16 eV in r²SCAN+rVV10.", "r²SCAN+rVV10": 0.071, "PBEsol": 0.034, "RPBE": 0.004}], "agreement": {"margin": 0.02, "all methods": {"on_each_member's_sign": {"agree": 4, "disagree": 0, "too_close_to_tell": 1}, "on_each_pair's_order": {"agree": 7, "disagree": 0, "too_close_to_tell": 3}}, "PBEsol against r²SCAN+rVV10": {"on_each_member's_sign": {"agree": 5, "disagree": 0}, "on_each_pair's_order": {"agree": 9, "disagree": 0, "too_close_to_tell": 1}, "mean_difference": -0.0066, "mean_absolute_difference_as_percent_of_the_mean_size": 7.6, "mean_absolute_difference_in_changes_between_members_as_percent_of_their_mean_size": 22.8}, "RPBE against r²SCAN+rVV10": {"on_each_member's_sign": {"agree": 3, "disagree": 0, "too_close_to_tell": 1}, "on_each_pair's_order": {"agree": 3, "disagree": 0, "too_close_to_tell": 3}, "mean_difference": -0.165, "mean_absolute_difference_as_percent_of_the_mean_size": 76.0, "mean_absolute_difference_in_changes_between_members_as_percent_of_their_mean_size": 77.0}}}, {"quantity": "adsorption energy, in eV", "methods_and_checks": ["Plane-wave PAW in the DFT code. Sites and paths were searched on a learned potential that was corrected to each member's first method, and were converged in every semilocal one, while any hybrid's values are single points. An adsorption energy is from the clean slab and the free atom, and is negative where the atom binds. Against 26 measured adsorption energies of metal atoms, nearly all on metals, r²SCAN+rVV10's median error is 26% (0.53 eV; always guessing the measured median gives 15%), and it binds too strongly in 21. That misses our mark of 10%."], "members": [{"member": "3% of biaxial compression", "note": "Its own record lists a doubt, and the adatom is only metastable on the surface. A rearranged structure has an adsorption energy of -5.21 eV in r²SCAN+rVV10.", "r²SCAN+rVV10": -3.13, "PBEsol": -3.536, "RPBE": -2.689}, {"member": "1.5% of biaxial compression", "note": "Its own record lists a doubt, and the adatom is only metastable on the surface.", "r²SCAN+rVV10": -3.025, "PBEsol": -3.481, "RPBE": -2.531}, {"member": "no strain", "note": "Its own record lists a doubt, and the adatom is only metastable on the surface. A rearranged structure has an adsorption energy of -4.75 eV in r²SCAN+rVV10.", "r²SCAN+rVV10": -3.078, "PBEsol": -3.629, "RPBE": -2.615}, {"member": "1.5% of biaxial tension", "note": "Its own record lists a doubt, and the adatom is only metastable on the surface. A rearranged structure has an adsorption energy of -5.17 eV in r²SCAN+rVV10.", "r²SCAN+rVV10": -3.254, "PBEsol": -3.837, "RPBE": -2.811}, {"member": "3% of biaxial tension", "note": "Its own record lists a doubt, and the adatom is only metastable on the surface. A rearranged structure has an adsorption energy of -5.16 eV in r²SCAN+rVV10.", "r²SCAN+rVV10": -3.523, "PBEsol": -4.117, "RPBE": -3.033}], "agreement": {"margin": 0.02, "all methods": {"on_each_member's_sign": {"agree": 5, "disagree": 0}, "on_each_pair's_order": {"agree": 9, "disagree": 1}}, "PBEsol against r²SCAN+rVV10": {"on_each_member's_sign": {"agree": 5, "disagree": 0}, "on_each_pair's_order": {"agree": 9, "disagree": 1}, "mean_difference": -0.518, "mean_absolute_difference_as_percent_of_the_mean_size": 16.2, "mean_absolute_difference_in_changes_between_members_as_percent_of_their_mean_size": 42.9}, "RPBE against r²SCAN+rVV10": {"on_each_member's_sign": {"agree": 5, "disagree": 0}, "on_each_pair's_order": {"agree": 10, "disagree": 0}, "mean_difference": 0.466, "mean_absolute_difference_as_percent_of_the_mean_size": 14.6, "mean_absolute_difference_in_changes_between_members_as_percent_of_their_mean_size": 13.1}}}]}